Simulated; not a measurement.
{"formula": "Ba2In2O5", "space_group": "Ima2", "property": "point defect", "of": {"defect": "O vacancy", "site": ["O", "8c", 0.0081, 0.7459, 0.2488]}, "method": {"name": "DD-RSH-CAM supercell at one k-point, with the atoms held where r²SCAN left them after a search in PBEsol, and corrected for its size", "program": "VASP 6.6.1, with our DFT code for the band gap and the permittivities, and pydefect 0.10.1 for the correction", "known_error": "Seven anion vacancies' levels were 0.2 eV from measured ones on average."}, "notes": ["In our tests on nine oxides of Zn, Cd or main-group metals, DD-RSH-CAM's gap was always wider than the measured one, by 0.7 eV on average. So this gap may be too wide, and levels may lie nearer one edge or both than is given.", "The remaining notes are on the crystal's structure and ground state.", "The gap of an oxide of Zn, Cd, In or tetravalent Sn in r²SCAN is often half the real one."], "caution": "Some of these results are doubtful; see the notes after them.", "structure": {"cell": {"a": 16.709, "b": 6.135, "c": 5.983}, "sites": [["Ba", "8c", 0.1089, 0.0153, 0], ["In", "4a", 0, 0, 0.4952], ["In", "4b", 0.25, 0.5633, 0.0263], ["O", "4b", 0.25, 0.6332, 0.3687], ["O", "8c", 0.0081, 0.7459, 0.2488], ["O", "8c", 0.1371, 0.0537, 0.4742]], "relaxed_in": "r²SCAN", "starting_structure": "a calculated one from the Materials Project"}, "values": {"host_band_gap_eV": 3.26, "stable_charges": [2, 1, 0], "further_charges_may_be_stable": true, "transition_levels": [{"charges": "+2/+1", "above_valence_band_eV": 2.58, "below_conduction_band_eV": 0.69}, {"charges": "+1/0", "above_valence_band_eV": null, "below_conduction_band_eV": null}]}, "ground_state": {"method": "r²SCAN", "program": "our DFT code", "energy_above_hull_meV_per_atom": 1, "magnetic_order": "none"}, "notes_on_the_results": {"notes": ["Charges from +2 to 0 were calculated, in a supercell of 90 atoms whose images lie 12.6 Å apart. There, at one mean-value k-point, away from Γ, VASP relaxed eight defect structures with PBEsol, and then, with r²SCAN, the best at each charge that the defect held. A relaxation stops, often at its first step in the second functional, once it is predicted to gain under 4 meV more in the first or 8 meV in the second, and that gain is counted. One that runs out of steps may have up to 50 meV left. The size correction (after Kumagai and Oba) uses a static permittivity of 13.0 to 16.7 by axis. Of three sites it is on the one that is lowest at a charge of +2, by 0.71 and 1.26 eV in PBEsol. Its other charges were started only there, and on another site its levels may differ.", "VASP then ran DD-RSH-CAM on three of the defect's structures and on the perfect cell, with the atoms held. Those are the states that were stable in r²SCAN or might become so, and the hybrid hasn't tested any other charge. The valence-band top is the perfect cell's highest level, moved by r²SCAN's step from its k-point to the true top, and the gap of 3.3 eV is DD-RSH-CAM's by our DFT code. DD-RSH-CAM's share of exact exchange falls from 100% at short range to 24% at long range, which is the inverse of the crystal's electronic permittivity, and is half way between at 0.4 Å.", "A carrier that is widely spread in r²SCAN isn't shown to be localised in the hybrid. In so small a cell its exchange with itself and the size correction then make its level too deep, so that isn't settled.", "As the Fermi level rises through the gap, the defect's charge goes from +2 to +1, then 0. (+2/+1) lies 2.58 eV above the valence-band top and 0.69 eV below the conduction-band bottom. (+1/0) isn't settled, and came out 2.98 eV above the valence-band top and 0.28 eV below the conduction-band bottom. No negative state was found to be stable in the gap.", "Counting from the valence-band top, the study from r²SCAN's energies, in HSE06's gap of 2.2 eV, has (+2/+1) at 1.74 eV; (+1/0) not settled. That puts (+2/+1) 0.45 eV below HSE06's conduction-band bottom.", "At a charge of +2, its 2 nearest In (at first 2.15 Å away) move about 0.15 Å outwards. At a charge of +1, with one unpaired electron and 46% of the atoms' spin on two In and three O, its 2 nearest In (at first 2.15 Å away) move about 0.05 Å outwards. At a charge of 0, its 2 nearest In (at first 2.15 Å away) move by under 0.05 Å on average.", "No run was made at a negative charge, since the search stops where PBEsol shows no level of the defect's own for more electrons, so such a state isn't ruled out.", "The remaining notes are on the crystal's structure and ground state.", "Learned potentials relaxed some other structures of this formula and put them higher, and DFT didn't calculate them, so one may still be lower."]}, "run_times": {"this_property": ["Our DFT code, r²SCAN DFPT permittivity and Born charges with their ground state (18 atoms, 72 k-points, further k-points of its own for the field's response): 63 s on 16 vCPUs (AMD EPYC).", "Our DFT code, RPA@r²SCAN dielectric matrix at one q-point with its ground state (18 atoms, 4 k-points, 1,279 empty bands, 150 eV screening cutoff): 43 s on 16 vCPUs (AMD EPYC).", "Our DFT code, DD-RSH-CAM single point (18 atoms, 64 k-points): 3.6 min on 16 vCPUs (AMD EPYC).", "Our DFT code, r²SCAN single point (18 atoms, 32 k-points): 19 s on 4 vCPUs (Intel Xeon Platinum 8375C).", "Our DFT code, HSE06 single point (18 atoms, 64 k-points): 1.8 min on 16 vCPUs (AMD EPYC).", "Our DFT code, r²SCAN single point with band energies (18 atoms, 64 k-points, bands at 4 k-points): 21 s on 4 vCPUs (AMD EPYC).", "Our DFT code, r²SCAN DFPT Γ-point phonons, permittivity and Born charges with their ground state (18 atoms, 72 k-points, further k-points of its own for the field's response): 2.1 min on 16 vCPUs (Intel Xeon).", "pydefect, finite-size charge corrections, 9 runs: 2 to 3 s each on 4 vCPUs (AMD EPYC), summing to 20 s.", "Its runs, timed or not, include those on the perfect crystal, and the semilocal search for the defect's structures."]}}